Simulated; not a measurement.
{"formula": "Co3FeS4", "space_group": "P-43m", "property": "surface energy and work function", "of": {"face": "(1 0 0)", "termination": "half a plane of Co, with 2 S at 1.34 Å beneath it as cut"}, "method": {"name": "r²SCAN on a slab", "program": "dft", "known_error": "In our r²SCAN tests on four faces of Fe and Ni, work functions were 0.25 to 1.0 eV too low, and Fe's mean surface energy matched measurement; other magnets' are untested."}, "notes": ["The slab was started in the crystal's magnetic order, and no other was tried at the face.", "The surface stress is rough: in our test on one face of a metal, it went from 0.8 to 1.9 N/m with the mesh and the thickness.", "The moments are sizes, for each element's outermost atoms, however deep those lie. Each is within a sphere whose radius is about 0.4 of its atom's shortest bond, so a change in that bond at the face changes the value by that alone.", "The cut leaves half of one plane on each side, and a face that ends in a whole plane can have very different values.", "The cut breaks 7.2 Co–S (2.26 Å) and 3.6 Co–Fe (2.63 Å) bonds per nm², for the two new faces together.", "The slab is bare and stoichiometric. A learned potential (PET-OMat) chose its cut and starting positions, from which r²SCAN relaxed it. A reconstruction may have been missed, and no other thickness was tried.", "The remaining notes are on the crystal's structure and ground state.", "Without a U, r²SCAN can turn an insulating sulfide or selenide with moments into a metal, as r²SCAN did GaV₄S₈ in our tests, though most such metals had no gap in HSE06 either.", "r²SCAN can give a metal moments that are too large, or that the real one lacks, and can choose the wrong order."], "caution": "Some of these results are doubtful; see the notes after them.", "structure": {"cell": {"a": 5.256}, "sites": [["Co", "3c", 0, 0.5, 0.5], ["Fe", "1b", 0.5, 0.5, 0.5], ["S", "4e", 0.2546, 0.2546, 0.2546]], "relaxed_in": "r²SCAN", "starting_structure": "a calculated one from the Alexandria database", "slab": {"atoms": 32, "thickness_A": 10.5, "surface_cell": {"a": 5.26, "b": 10.51, "gamma": 90.0}}}, "values": {"surface_energy_J_per_m2": 0.43, "work_function_eV": 5.08, "tensile_surface_stress_averaged_over_directions_N_per_m": -0.4, "outer_atoms_move_out_from_slab_middle_A": {"Co": -1.42}, "moment_within_spheres_of_topmost_atoms_μB": {"Co": 2.02, "Fe": 2.94}, "their_moment_within_spheres_in_the_crystal_μB": {"Co": 1.84, "Fe": 2.89}}, "ground_state": {"method": "r²SCAN", "program": "dft", "energy_above_hull_meV_per_atom": 77, "magnetic_order": "ferrimagnetic"}, "notes_on_the_results": {"notes": ["Relaxing forms new Co–S bonds of 2.28 Å in place of severed ones.", "It moves Co atoms by up to 2.6 Å, so the values are of a face that has rearranged, and may no longer end as it was cut."]}, "run_times": {"this_property": ["The learned potential PET-OMat, first guess at the structure, which DFT may not use (8 atoms): 8 s on 4 vCPUs (Intel Xeon).", "The learned potential PET-OMat, screening and relaxations of candidate slabs, 3 runs (at most 96 atoms): from 34 s (1 face) to 3.9 min (8 faces) on 16 vCPUs (Intel Xeon), summing to 5.9 min.", "r²SCAN relaxation in a fixed cell, 3 runs (spin-polarised, cell with vacuum): from 2.4 min (24 atoms, 35 k-points, 7 steps) to 2.7 min (32 atoms, 25 k-points, 9 steps) on 16 vCPUs (AMD EPYC), summing to 7.6 min.", "r²SCAN single point, 4 runs (spin-polarised): from 40 s (16 atoms, 858 k-points) to 4.0 min (32 atoms, 64 k-points, cell with vacuum) on 16 vCPUs (AMD EPYC), summing to 10 min.", "r²SCAN single point, 2 runs (8 atoms, spin-polarised): 3.7 min (1,584 k-points) and 4.0 min (1,408 k-points) on 4 vCPUs (Intel Xeon).", "Together these used 6.8 vCPU-hours.", "These runs were for 3 cuts of its faces together."]}}